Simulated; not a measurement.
{"formula": "InMo6Se8", "space_group": "R-3", "property": "orbital make-up of the electronic states", "method": {"name": "r²SCAN, with Löwdin's projections of the states", "program": "our DFT code", "known_error": "In our tests on 61 crystals, our DFT code and VASP agreed within 0.05 eV on a centre and 1 point on a share nine times in ten, but another choice of orbitals often changes a share by 10 to 60% of itself, and typically moves a centre by 0.1 eV, or by 0.3 for an early metal's d and 0.7 for a metal's p."}, "notes": ["Our DFT code projects the states on free atoms' orbitals, made orthogonal by Löwdin's method, and our own script averages over energy, so counts and shares are approximate.", "A shell's centre is the mean energy of the middle 80% of its filled states, over all its element's atoms, and its marks are the means around their 10% and 90% points. Its count includes its share of the bonds, so a formally empty shell has one too.", "Energies are from the Fermi level, and states are counted down to −17 eV. A shell may have gaps between its marks, so its centre is a mean and needn't be a level. Weight in a distant band can pull a mark far out, and the centre too.", "Densities of states are of both spins, and are converged to about 5%, except beside narrow peaks and in dips. Those at the Fermi level are averaged over about 0.1 eV, so beside a steep edge they take in its tail.", "The rest of the states lies in shells that aren't named, such as most elements' outer s, or in no orbital, as between the atoms. Most metals' empty p shells aren't projected on, so their neighbours' counts and shares take in part of that weight.", "These states are calculated without spin–orbit coupling, which would split In 5p and Se 4p."], "structure": {"cell": {"a": 9.661, "c": 12.086}, "sites": [["In", "3a", 0, 0, 0], ["Mo", "18f", 0.0122, 0.1648, 0.4084], ["Se", "6c", 0, 0, 0.2437], ["Se", "18f", 0.0078, 0.3705, 0.2506]], "relaxed_in": "r²SCAN", "starting_structure": "a calculated one from the Materials Project"}, "values": {"filled_shells": {"In 5s": {"electrons_per_atom": 1.7, "centre_eV": -3.4, "lower_mark_eV": -6.3, "upper_mark_eV": -0.4}, "In 5p": {"electrons_per_atom": 1.1, "centre_eV": null, "lower_mark_eV": null, "upper_mark_eV": -1.1}, "Mo 4d": {"electrons_per_atom": 5.2, "centre_eV": -2.41, "lower_mark_eV": -6.0, "upper_mark_eV": -0.5}, "Se 4p": {"electrons_per_atom": 4.4, "centre_eV": -3.26, "lower_mark_eV": -5.3, "upper_mark_eV": -1.1}}, "states_at_the_fermi_level_per_eV_per_atom": 0.63, "mean_states_per_eV_per_atom_in_ranges_from_the_fermi_level": {"−1.5 to 0 eV": 0.79, "−0.3 to 0 eV": 0.55, "0 to 0.3 eV": 0.51, "0 to 1.5 eV": 0.14}, "shares_at_the_fermi_level_percent": {"Mo 4d": 59, "Se 4p": 33, "In 5s": 2, "In 5p": 2, "the rest": 4}, "states_at_the_fermi_level_per_eV_per_atom_of_its_element": {"In 5s": 0.21, "In 5p": 0.17, "Mo 4d": 0.92, "Se 4p": 0.39}}, "ground_state": {"method": "r²SCAN", "program": "our DFT code", "energy_above_hull_meV_per_atom": 32, "magnetic_order": "none"}, "notes_on_the_results": {"notes": ["Part of In 5p lies far down, among the s bands, which pull its lower mark down to −13.5 eV, and can pull its centre too, which comes out at −5.66 eV, so neither is given as a value.", "Within 1.5 eV of the Fermi level the density of states, per eV and atom and averaged over about 0.1 eV, is highest (1.11) at the lower end of that range. Unaveraged, it is under 0.002, as in a gap or a very light band, from about +0.48 to +1.58 eV."]}, "run_times": {"this_property": ["Our DFT code, r²SCAN single point with density of states (15 atoms, 5×5×5 k-mesh, 10×10×10 k-mesh for the density of states): 41 s on 16 vCPUs (AMD EPYC)."]}}